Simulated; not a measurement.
{"formula": "CaLaRh2N2", "space_group": "P-4m2", "property": "surface energy and work function", "of": {"face": "(1 0 1)", "terminations": ["Rh, with Ca at 0.87 Å beneath it as cut", "La, with RhN2 at 0.83 Å beneath it as cut"]}, "method": {"name": "r²SCAN on a slab", "program": "dft", "known_error": "In our r²SCAN tests, work functions were 0.2 eV too low on average and up to 0.7 (37 faces of 16 crystals), and five elements' mean surface energies within 21% of measurement; compounds' are untested."}, "notes": ["The surface stress is rough: in our test on one face of a metal, it went from 0.8 to 1.9 N/m with the mesh and the thickness.", "The cut breaks 13.0 Ca–Rh (3.19 Å), 13.0 La–Rh (3.26 Å), 3.3 Ca–La (3.60 Å), 3.3 Ca–N (2.57 Å), 3.3 La–La (3.78 Å), 3.3 La–N (2.65 Å) and 3.3 Rh–N (1.89 Å) bonds per nm², for the two new faces together.", "The slab's two sides differ, so its energy and stress are their means, and any pair of numbers is in the order of the terminations.", "The slab is bare and stoichiometric. A learned potential (PET-OMat) chose its cut and starting positions, from which r²SCAN relaxed it, with its middle held. A reconstruction may have been missed, and no other thickness was tried."], "caution": "Some of these results are doubtful; see the notes after them.", "values": {"mean_surface_energy_J_per_m2": 1.38, "work_function_eV": [3.18, 2.08], "mean_tensile_surface_stress_averaged_over_directions_N_per_m": 1.5, "outer_atoms_move_out_from_slab_middle_A": [{"Rh": -0.54}, {"La": -0.16}]}, "structure": {"cell": {"a": 3.778, "c": 7.202}, "sites": [["Ca", "1a", 0, 0, 0], ["La", "1d", 0, 0, 0.5], ["Rh", "2f", 0.5, 0.5, 0.2413], ["N", "2g", 0, 0.5, 0.2411]], "relaxed_in": "r²SCAN", "starting_structure": "a calculated one from the Open Quantum Materials Database", "slab": {"atoms": 30, "thickness_A": 16.7, "surface_cell": {"a": 3.78, "b": 8.13, "gamma": 90.0}}}, "ground_state": {"method": "r²SCAN", "program": "dft", "energy_above_hull_meV_per_atom": 0, "magnetic_order": "none"}, "notes_on_the_results": {"notes": ["The final run, on a finer mesh than the relaxation's, leaves forces of up to 0.11 eV/Å, so the moves are rough.", "Another cut of this face gives 1.41 J/m², as the mean of its two sides."]}, "run_times": {"this_property": ["The learned potential PET-OMat, first guess at the structure, which DFT may not use (6 atoms): 12 s on 4 vCPUs (AMD EPYC).", "The learned potential PET-OMat, screening and relaxations of candidate slabs, 3 runs (at most 112 atoms): from 68 s (1 face) to 3.4 min (12 faces) on 16 vCPUs (Intel Xeon), summing to 5.7 min.", "r²SCAN relaxation in a fixed cell, 5 runs (cell with vacuum): from 24 s (24 atoms, 49 k-points, 4 steps) to 2.6 min (48 atoms, 30 k-points, 7 steps) on 16 vCPUs (Intel Xeon), summing to 8.2 min.", "r²SCAN single point, 7 runs: from 22 s (12 atoms, 1,089 k-points) to 81 s (30 atoms, 105 k-points, cell with vacuum) on 16 vCPUs, summing to 5.9 min.", "r²SCAN single point, 2 runs (6 atoms): 88 s (2,160 k-points) and 2.0 min (2,100 k-points) on 4 vCPUs (Intel Xeon).", "Together these used 5.5 vCPU-hours.", "These runs were for 5 cuts of its faces together."]}}